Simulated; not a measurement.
{"material": "amorphous SiO₂/largely crystalline HfO₂ with an oxide layer of 75% Sn and 25% Li", "family": "dipole layers between amorphous silica and largely crystalline hafnia", "design": {"dopant": "Sn", "codopant": "Li", "share": 25}, "added_cations_1e14_per_cm2": {"Li": 1.81, "Sn": 5.44}, "method": "Learned potentials made this structure. NEP89 quenched the two films, and PET-MAD relaxed them, and then, with every mass set to 25 u, melted the middle of the stack at 5000 K, held it at 3200 K for 4.5 ps, cooled it to 1400 K in 9 ps and then to 100 K, and relaxed it. r²SCAN at 500 eV (PAW, Γ point, dipole correction) then relaxed it for up to 12 steps, towards 0.12 eV/Å. Atoms tagged 0 stayed where the potentials put them, and those tagged 2 moved as one body. The undoped stacks' and crystalline oxides' values were calculated beforehand in the DFT code, with the same PAW files. A threshold shift is the vacuum step of a blank, which is the same stack with a layer of HfO₂, less this stack's.", "check_against_measurements": "This method missed its check: for six elements, differences between mean shifts were 0.32 V off, where 0.25 was allowed and predicting no change gives 0.44. That supports a large change's direction, and not its size. The other quantities are unchecked. No measured shift was compared for Li. No measured shift was compared for Sn.", "limits": "There is no silicon channel, gate metal or fixed charge, and the layer was put at the interface by hand. The potentials have no explicit long-range electrostatics. PET-MAD's energies favour large dipoles more than r²SCAN's do, so it probably exaggerates differences between layers. The slab's free faces can set its gap. The melt's height is fixed by an assumed volume for each oxide, which the added thickness mostly repeats.", "note": "This is one small glass. Its step scatters from glass to glass by 0.6 to 1.2 V, depending on the layer, so only the mean of many is a prediction. A state's shares are as the DFT code divides it among the atoms, and another division would give other shares.", "zero_of_the_shifts": "The blank only adds HfO₂ to HfO₂, which should shift nothing, yet its vacuum step lies 0.26 ± 0.05 V from that of the stack with no layer, for an unknown cause. So the zero of these shifts is unsure by about that much, and those from the blank were mostly more negative than the measured ones.", "threshold_shift_of_all_cells_V": {"mean": -0.307, "standard_error": 0.076, "cells": 122, "mean_from_the_stack_with_no_layer": -0.059}, "r2SCAN": {"vacuum_step_hafnia_less_silica_eV": -1.599, "slab_gap_eV": 3.05, "highest_filled_state_shares": {"O": 0.94, "Si": 0.01, "Hf": 0.01, "Sn": 0.01, "Li": 0.03}, "lowest_empty_state_shares": {"O": 0.57, "Si": 0.03, "Hf": 0.08, "Sn": 0.31, "Li": 0.0}, "threshold_shift_V": 1.145, "largest_force_left_eV_per_angstrom": 0.141, "dopants": {"Li": {"effective_coordination_number": 3.76, "oxygen_bond_angstrom": 1.971, "share_of_its_oxygens_on_Si": 0.75, "share_of_its_oxygens_on_Hf": 0.5}, "Sn": {"effective_coordination_number": 4.99, "oxygen_bond_angstrom": 2.024, "share_of_its_oxygens_on_Si": 0.5, "share_of_its_oxygens_on_Hf": 0.46}}, "Si_O_Si_bridges": 39, "oxygens_on_one_Si": 19, "O_O_bonds": 0}, "structure_from_the_learned_potentials": {"cell_angstrom": [10.5, 10.5, 29.0], "elements": "O O Si Si Si O O O Si O O Si O O Si O Si O Si Si O O O O O Si O Si O O O O Si O Si Si O O Si O O O O Si O O O O O O Si O O Si O O O O O O Si O Si O Si Si O O O Si Si O O O O O O O Hf O O Hf O Hf O Hf Hf O Hf O Hf Hf O O Hf O O O Hf O O O O O O Hf O O Hf O O Hf O O Hf O Hf O Hf O Hf Hf Hf O Hf O Hf O O O Hf O O O O O O O O O Hf O O Hf Sn Sn O O O Sn Li Sn O Sn O O Li O O O O Sn O O O", "tags": "111000111001100110111010000111100000001000100111101011110011111010111000221111211121221112211211222122211221112111112111122122111212121122111112111111111111111111111", "positions_angstrom": [[6.337, 0.438, 10.76], [8.586, 9.33, 11.02], [0.505, 6.11, 11.004], [5.177, 0.056, 6.852], [10.236, 8.836, 7.238], [8.065, 0.122, 8.551], [2.279, 2.558, 16.064], [2.011, 10.444, 10.493], [6.993, 3.869, 14.127], [1.141, 4.42, 7.632], [4.697, 5.555, 5.672], [3.4, 3.73, 16.048], [5.552, 3.443, 13.426], [2.021, 5.082, 5.267], [1.091, 3.98, 6.065], [1.365, 6.598, 12.254], [4.76, 9.867, 13.433], [6.965, 6.523, 6.815], [1.984, 1.334, 9.619], [6.296, 3.846, 9.256], [3.072, 4.668, 9.404], [5.476, 10.496, 8.415], [8.165, 7.287, 9.076], [4.266, 1.364, 6.453], [8.49, 2.088, 6.822], [3.159, 6.142, 5.797], [2.283, 10.496, 5.482], [6.648, 0.738, 9.239], [9.215, 7.203, 16.681], [3.321, 2.158, 10.08], [4.982, 8.446, 12.705], [9.384, 10.019, 6.442], [2.674, 8.983, 5.995], [4.204, 9.258, 6.573], [2.622, 1.268, 6.465], [8.585, 3.684, 6.479], [8.774, 4.814, 7.659], [2.877, 6.382, 7.384], [3.692, 3.66, 10.482], [6.706, 0.15, 6.246], [2.934, 7.616, 5.113], [1.292, 8.655, 6.827], [9.678, 7.096, 10.919], [8.154, 0.487, 6.973], [1.854, 2.555, 5.887], [10.174, 4.698, 11.318], [5.281, 3.847, 10.499], [6.63, 4.887, 15.357], [7.631, 4.53, 9.827], [9.471, 7.399, 7.045], [4.27, 4.441, 13.25], [7.084, 4.106, 5.888], [4.867, 5.94, 13.266], [1.187, 7.696, 13.487], [6.595, 2.322, 8.821], [7.023, 7.506, 14.051], [10.009, 3.853, 5.632], [5.543, 4.683, 8.035], [3.619, 0.178, 12.655], [1.156, 6.272, 9.535], [9.14, 8.399, 9.87], [4.882, 3.092, 16.436], [2.102, 10.493, 12.124], [2.164, 1.002, 8.025], [5.915, 7.139, 12.92], [2.068, 5.464, 8.448], [3.291, 4.094, 11.992], [1.37, 1.365, 12.559], [7.969, 4.605, 13.091], [8.352, 6.4, 7.678], [6.032, 5.204, 6.562], [10.206, 9.215, 8.819], [9.444, 3.328, 22.242], [1.938, 10.189, 21.623], [9.825, 1.757, 20.271], [5.993, 3.441, 18.858], [7.948, 4.178, 20.375], [9.233, 9.853, 16.358], [3.38, 8.589, 22.072], [3.604, 5.237, 16.74], [5.846, 9.356, 19.182], [8.694, 2.91, 18.782], [10.022, 8.672, 23.887], [6.029, 3.691, 20.998], [1.968, 1.594, 23.548], [3.149, 1.552, 21.885], [7.732, 10.321, 17.84], [5.049, 5.682, 20.969], [8.458, 6.528, 18.425], [4.198, 3.371, 22.038], [8.755, 1.409, 22.037], [0.621, 0.194, 20.066], [8.576, 1.85, 11.541], [6.879, 4.745, 22.782], [6.042, 0.101, 20.958], [2.428, 5.195, 20.011], [9.835, 7.022, 22.001], [7.281, 7.735, 23.813], [6.006, 6.609, 22.862], [0.685, 8.729, 19.522], [9.949, 10.164, 21.747], [1.573, 3.544, 21.748], [2.049, 8.64, 23.702], [4.297, 9.688, 15.01], [1.212, 6.763, 17.781], [0.695, 6.915, 23.462], [1.792, 6.804, 21.763], [2.099, 1.558, 20.135], [5.166, 7.486, 19.684], [3.121, 3.143, 18.376], [1.961, 5.019, 23.771], [6.092, 4.733, 17.211], [4.199, 7.761, 17.572], [3.539, 0.319, 17.625], [9.265, 1.357, 15.092], [0.52, 0.329, 18.074], [8.788, 5.232, 22.003], [8.073, 4.616, 17.666], [1.585, 3.43, 19.54], [6.386, 6.42, 18.386], [1.193, 6.813, 19.798], [3.092, 5.165, 22.063], [0.58, 3.377, 23.442], [0.015, 3.515, 18.42], [8.451, 8.532, 22.408], [9.964, 1.412, 23.73], [4.994, 9.46, 16.826], [9.88, 5.971, 19.72], [6.813, 2.068, 21.84], [7.448, 10.325, 22.406], [4.669, 1.934, 18.285], [9.985, 5.203, 23.783], [7.522, 0.865, 19.611], [5.465, 8.38, 21.625], [7.51, 6.956, 21.33], [5.997, 0.753, 17.16], [4.01, 6.755, 23.123], [4.376, 0.013, 22.31], [0.694, 2.255, 10.005], [8.583, 1.659, 17.185], [8.509, 8.381, 15.003], [4.767, 1.543, 20.262], [6.12, 0.236, 13.508], [0.756, 10.262, 23.336], [2.658, 7.061, 16.47], [7.684, 0.218, 12.163], [6.869, 8.924, 16.472], [10.081, 2.724, 13.836], [3.284, 7.945, 20.159], [8.169, 5.517, 11.388], [1.427, 2.311, 14.261], [10.494, 8.717, 17.535], [1.538, 9.135, 12.811], [1.872, 0.598, 16.613], [8.651, 10.268, 13.917], [7.538, 2.473, 14.732], [5.939, 1.542, 15.008], [6.71, 6.802, 11.554], [3.264, 4.136, 14.474], [1.721, 8.989, 16.52], [0.671, 0.772, 15.149], [10.37, 2.526, 11.838], [2.275, 7.12, 14.56], [8.682, 8.651, 18.743], [10.178, 7.753, 14.084]]}, "structure_after_r2SCAN": {"cell_angstrom": [10.5, 10.5, 29.0], "elements": "O O Si Si Si O O O Si O O Si O O Si O Si O Si Si O O O O O Si O Si O O O O Si O Si Si O O Si O O O O Si O O O O O O Si O O Si O O O O O O Si O Si O Si Si O O O Si Si O O O O O O O Hf O O Hf O Hf O Hf Hf O Hf O Hf Hf O O Hf O O O Hf O O O O O O Hf O O Hf O O Hf O O Hf O Hf O Hf O Hf Hf Hf O Hf O Hf O O O Hf O O O O O O O O O Hf O O Hf Sn Sn O O O Sn Li Sn O Sn O O Li O O O O Sn O O O", "tags": "111000111001100110111010000111100000001000100111101011110011111010111000221111211121221112211211222122211221112111112111122122111212121122111112111111111111111111111", "positions_angstrom": [[6.387, 0.486, 10.759], [8.571, 9.339, 10.994], [0.6, 6.175, 10.944], [5.177, 0.056, 6.852], [10.236, 8.836, 7.238], [8.065, 0.122, 8.551], [3.045, 2.299, 15.554], [2.113, 10.455, 10.426], [7.223, 4.02, 14.001], [1.141, 4.42, 7.632], [4.697, 5.555, 5.672], [3.745, 3.752, 16.098], [5.684, 3.608, 13.468], [2.021, 5.082, 5.267], [1.091, 3.98, 6.065], [1.531, 6.615, 12.159], [4.884, 10.017, 13.367], [6.965, 6.523, 6.815], [2.022, 1.367, 9.601], [6.292, 3.84, 9.248], [3.016, 4.721, 9.506], [5.476, 10.496, 8.415], [8.244, 7.204, 9.138], [4.266, 1.364, 6.453], [8.49, 2.088, 6.822], [3.159, 6.142, 5.797], [2.283, 10.496, 5.482], [6.648, 0.748, 9.225], [9.572, 7.25, 16.574], [3.318, 2.225, 10.119], [5.123, 8.59, 12.663], [9.384, 10.019, 6.442], [2.674, 8.983, 5.995], [4.204, 9.258, 6.573], [2.622, 1.268, 6.465], [8.585, 3.684, 6.479], [8.774, 4.814, 7.659], [2.877, 6.382, 7.384], [3.71, 3.716, 10.551], [6.706, 0.15, 6.246], [2.934, 7.616, 5.113], [1.292, 8.655, 6.827], [9.791, 7.196, 10.958], [8.154, 0.487, 6.973], [1.854, 2.555, 5.887], [10.271, 4.768, 11.181], [5.296, 3.886, 10.501], [7.006, 5.079, 15.214], [7.65, 4.486, 9.795], [9.471, 7.399, 7.045], [4.384, 4.606, 13.315], [7.084, 4.106, 5.888], [5.02, 6.091, 13.248], [1.429, 7.715, 13.396], [6.567, 2.322, 8.79], [7.241, 7.659, 13.893], [10.009, 3.853, 5.632], [5.543, 4.683, 8.035], [3.727, 0.313, 12.598], [1.15, 6.373, 9.44], [9.188, 8.415, 9.882], [5.322, 3.208, 16.316], [2.222, 10.546, 12.049], [2.164, 1.002, 8.025], [6.063, 7.278, 12.835], [2.068, 5.464, 8.448], [3.392, 4.143, 12.093], [1.414, 1.38, 12.443], [8.114, 4.708, 12.875], [8.352, 6.4, 7.678], [6.032, 5.204, 6.562], [10.206, 9.215, 8.819], [9.99, 3.506, 21.99], [2.484, 10.367, 21.372], [10.534, 2.036, 20.036], [6.184, 3.697, 18.736], [8.451, 4.34, 20.103], [9.598, 9.885, 16.228], [3.926, 8.767, 21.82], [4.232, 5.412, 16.672], [6.424, 9.511, 19.003], [9.186, 3.012, 18.519], [10.568, 8.851, 23.635], [6.557, 3.87, 20.785], [2.515, 1.772, 23.297], [3.696, 1.73, 21.634], [8.166, 10.393, 17.723], [5.576, 5.879, 20.751], [8.918, 6.519, 18.306], [4.744, 3.549, 21.786], [9.301, 1.588, 21.786], [1.2, 0.366, 19.787], [8.681, 1.912, 11.529], [7.425, 4.923, 22.531], [6.586, 0.272, 20.748], [2.93, 5.291, 19.734], [10.381, 7.201, 21.749], [7.827, 7.914, 23.562], [6.552, 6.787, 22.61], [1.196, 8.864, 19.297], [10.495, 10.342, 21.495], [2.119, 3.723, 21.497], [2.596, 8.818, 23.45], [4.442, 9.853, 14.958], [1.683, 6.83, 17.565], [1.241, 7.093, 23.21], [2.338, 6.982, 21.512], [2.728, 1.779, 19.79], [5.69, 7.653, 19.46], [3.27, 3.344, 17.749], [2.507, 5.198, 23.52], [6.402, 4.913, 17.044], [4.651, 7.944, 17.398], [3.877, 0.408, 17.557], [9.51, 1.491, 14.91], [0.974, 0.459, 17.839], [9.334, 5.41, 21.751], [8.434, 4.671, 17.506], [1.923, 3.587, 19.286], [6.873, 6.593, 18.193], [1.713, 6.95, 19.571], [3.638, 5.343, 21.811], [1.126, 3.555, 23.191], [0.447, 3.679, 18.053], [8.997, 8.71, 22.157], [10.51, 1.59, 23.478], [5.361, 9.677, 16.703], [10.446, 5.991, 19.582], [7.358, 2.242, 21.619], [7.994, 10.504, 22.154], [4.963, 2.075, 18.111], [10.531, 5.381, 23.531], [8.208, 1.026, 19.487], [6.011, 8.558, 21.373], [8.055, 7.12, 21.068], [6.367, 0.919, 17.235], [4.556, 6.934, 22.872], [4.922, 0.191, 22.058], [0.707, 2.266, 9.924], [8.96, 1.749, 16.967], [8.769, 8.471, 14.874], [5.305, 1.677, 20.046], [6.238, 0.392, 13.455], [1.302, 10.44, 23.084], [3.154, 7.139, 16.28], [7.783, 0.293, 12.117], [7.218, 9.128, 16.298], [10.328, 2.919, 13.726], [3.806, 8.116, 19.933], [8.235, 5.654, 11.194], [1.704, 2.383, 14.076], [10.886, 8.772, 17.348], [1.748, 9.159, 12.732], [2.302, 0.594, 16.299], [8.838, 10.342, 13.821], [7.754, 2.594, 14.546], [5.963, 1.937, 14.602], [6.751, 6.894, 11.43], [3.432, 4.433, 14.61], [2.096, 9.044, 16.311], [0.891, 0.924, 15.037], [10.461, 2.644, 11.745], [2.567, 7.166, 14.422], [9.141, 8.723, 18.62], [10.435, 7.798, 14.008]]}, "run_times": ["melt and quench of 2 cells with the learned potential PET-MAD, 64 runs (165 atoms): 2,043 to 7,352 s each on 4 vCPUs (AMD EPYC, Intel Xeon).", "r²SCAN relaxation, 126 runs (165 atoms): 115 to 735 s each on 16 vCPUs (AMD EPYC, Intel Xeon).", "HSE06 single point, 3 runs (165 atoms): 440 to 572 s each on 16 vCPUs (AMD EPYC)."]}